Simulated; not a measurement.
{"series": "dissociative adsorption, as the reaction changes (crystal: Si; face: (001)-2×1; cover of the other sites: Cl; at the two atoms of one dimer (bare Si and bare Si))", "what_changes": "the reaction", "about": "These values are gathered from the members' own records, and the series may have further members that aren't given here. A pair of members is compared in the methods that have both. The methods disagree on it if two put it in opposite orders, each by more than any stated margin, and it's otherwise too close to tell if one is within that margin. Signs are counted likewise. A percentage is null where the mean size is within the margin. Agreement between methods doesn't show that they're right.", "quantities": [{"quantity": "the barrier from the lowest earlier minimum on the surface to the saddle, in eV", "methods_and_checks": [{"for": ["AsCl₃(g) → AsCl₂* + Cl*", "AsH₃(g) → AsH₂* + H*", "BH₃(g) → BH₂* + H*", "B₂H₆(g) → BH₃* + BH₃(g)", "Ga(C₂H₅)₃(g) → Ga(C₂H₅)₂* + C₂H₅*", "GaCl₃(g) → GaCl₂* + Cl*", "GeH₃CH₃(g) → GeH₂CH₃* + H*", "GeH₃C₄H₉(g) → GeH₂C₄H₉* + H*", "GeH₄(g) → GeH₃* + H*", "Ge₂H₆(g) → GeH₃* + GeH₃*", "H₂S(g) → SH* + H*", "H₂Se(g) → SeH* + H*", "InCl₃(g) → InCl₂* + Cl*", "PH₂C(CH₃)₃(g) → PHC(CH₃)₃* + H*", "PH₃(g) → PH₂* + H*", "SbCl₃(g) → SbCl₂* + Cl*", "SiHCl₃(g) → SiHCl₂* + Cl*", "SiH₂Cl₂(g) → SiHCl₂* + H*", "SiH₂Cl₂(g) → SiH₂Cl* + Cl*", "SiH₂I₂(g) → SiH₂I* + I*", "SiH₃CH₃(g) → SiH₂CH₃* + H*", "SiH₄(g) → SiH₃* + H*", "Si₂H₆(g) → SiH₃* + SiH₃*", "Si₂H₆(g) → Si₂H₅* + H*", "Si₄H₁₀(g) → Si₂H₅* + Si₂H₅*"], "about": "Plane-wave PAW DFT on slabs in the DFT code, with no zero-point terms. A learned potential proposed the structures, r²SCAN+rVV10 converged them, and any other method is a single point on those. This sort of step missed our check against measurements. Against 3 measured activation energies of hydrides' and HCl's sticking on Si(001) and Ge(001), with zero-point terms added and the lowest of our mechanisms for each, r²SCAN+rVV10 was off by 0.33 eV on average (98% of their mean size), and too low in each. On the same structures the error was 0.26 eV (77%) in HSE06-D3(BJ), 0.21 eV (62%) in rev-vdW-DF2, 0.19 eV (57%) in RPBE. An apparent activation energy of sticking is only a rough measure of the saddle's energy from the gas. RPBE has no dispersion term, so can put a state that dispersion binds, as it does a large adsorbed molecule, far too high. The methods' agreement is therefore also counted without it. A value “on a cluster” is a hybrid's on the slab, corrected to the named method on a cluster that is cut from it, and so isn't independent of that hybrid's."}, {"for": ["PH₂C(CH₃)₃(g) → PH₂* + C(CH₃)₃*"], "about": "Plane-wave PAW DFT on slabs in the DFT code, with no zero-point terms. A learned potential proposed the structures, r²SCAN+rVV10 converged them, and any other method is a single point on those. This sort of step missed our check against measurements. Against 3 measured activation energies of hydrides' and HCl's sticking on Si(001) and Ge(001), with zero-point terms added and the lowest of our mechanisms for each, r²SCAN+rVV10 was off by 0.33 eV on average (98% of their mean size), and too low in each. On the same structures the error was 0.26 eV (77%) in HSE06-D3(BJ), 0.21 eV (62%) in rev-vdW-DF2, 0.19 eV (57%) in RPBE. An apparent activation energy of sticking is only a rough measure of the saddle's energy from the gas. RPBE has no dispersion term, so can put a state that dispersion binds, as it does a large adsorbed molecule, far too high. The methods' agreement is therefore also counted without it."}], "members": [{"member": "AsCl₃(g) → AsCl₂* + Cl*", "note": "A path with no barrier was found."}, {"member": "AsH₃(g) → AsH₂* + H*", "r²SCAN+rVV10": 0.53, "CCSD(T) on a cluster": 0.72, "HSE06-D3(BJ)": 0.59, "rev-vdW-DF2": 0.52, "RPBE": 0.5, "ωB97M-V on a cluster": 0.82}, {"member": "BH₃(g) → BH₂* + H*", "note": "Its own record lists a doubt. Its path starts with one bond already parted, for which no saddle was located.", "r²SCAN+rVV10": 0.04, "CCSD(T) on a cluster": -0.02, "HSE06-D3(BJ)": 0.04, "rev-vdW-DF2": 0.03, "RPBE": 0.04, "ωB97M-V on a cluster": -0.01}, {"member": "B₂H₆(g) → BH₃* + BH₃(g)", "note": "Only a part of the step has a saddle."}, {"member": "Ga(C₂H₅)₃(g) → Ga(C₂H₅)₂* + C₂H₅*", "note": "A path with no barrier was found."}, {"member": "GaCl₃(g) → GaCl₂* + Cl*", "note": "Its own record lists a doubt. Its saddle is very loose, or another motion's.", "r²SCAN+rVV10": 0.51, "HSE06-D3(BJ)": 0.47, "rev-vdW-DF2": 0.43, "RPBE": 0.23, "ωB97M-V on a cluster": 0.48}, {"member": "GeH₃CH₃(g) → GeH₂CH₃* + H*", "r²SCAN+rVV10": 0.29, "CCSD(T) on a cluster": 0.38, "HSE06-D3(BJ)": 0.28, "rev-vdW-DF2": 0.29, "RPBE": 0.27, "ωB97M-V on a cluster": 0.38}, {"member": "GeH₃C₄H₉(g) → GeH₂C₄H₉* + H*", "r²SCAN+rVV10": 0.31, "HSE06-D3(BJ)": 0.3, "rev-vdW-DF2": 0.3, "RPBE": 0.08, "ωB97M-V on a cluster": 0.4}, {"member": "GeH₄(g) → GeH₃* + H*", "r²SCAN+rVV10": 0.28, "CCSD(T) on a cluster": 0.39, "HSE06-D3(BJ)": 0.27, "rev-vdW-DF2": 0.3, "RPBE": 0.28, "ωB97M-V on a cluster": 0.39}, {"member": "Ge₂H₆(g) → GeH₃* + GeH₃*", "note": "Its own record lists a doubt.", "r²SCAN+rVV10": 0.87, "HSE06-D3(BJ)": 0.84, "rev-vdW-DF2": 0.87, "RPBE": 1.2, "ωB97M-V on a cluster": 1.02}, {"member": "H₂S(g) → SH* + H*", "r²SCAN+rVV10": 0.23, "CCSD(T) on a cluster": 0.4, "HSE06-D3(BJ)": 0.27, "rev-vdW-DF2": 0.25, "RPBE": 0.21, "ωB97M-V on a cluster": 0.46}, {"member": "H₂Se(g) → SeH* + H*", "r²SCAN+rVV10": 0.15, "CCSD(T) on a cluster": 0.27, "HSE06-D3(BJ)": 0.18, "rev-vdW-DF2": 0.16, "RPBE": 0.12, "ωB97M-V on a cluster": 0.33}, {"member": "InCl₃(g) → InCl₂* + Cl*", "note": "No saddle was found, and the barrier is unknown."}, {"member": "PH₂C(CH₃)₃(g) → PHC(CH₃)₃* + H*", "r²SCAN+rVV10": 0.89, "HSE06-D3(BJ)": 1.03, "rev-vdW-DF2": 0.9, "RPBE": 0.82, "ωB97M-V on a cluster": 1.28}, {"member": "PH₂C(CH₃)₃(g) → PH₂* + C(CH₃)₃*", "note": "No path was found."}, {"member": "PH₃(g) → PH₂* + H*", "r²SCAN+rVV10": 0.68, "CCSD(T) on a cluster": 0.9, "HSE06-D3(BJ)": 0.76, "rev-vdW-DF2": 0.67, "RPBE": 0.64, "ωB97M-V on a cluster": 1.0}, {"member": "SbCl₃(g) → SbCl₂* + Cl*", "note": "A path with no barrier was found."}, {"member": "SiHCl₃(g) → SiHCl₂* + Cl*", "r²SCAN+rVV10": 0.29, "HSE06-D3(BJ)": 0.26, "rev-vdW-DF2": 0.3, "RPBE": 0.35, "ωB97M-V on a cluster": 0.4}, {"member": "SiH₂Cl₂(g) → SiHCl₂* + H*", "r²SCAN+rVV10": 0.34, "CCSD(T) on a cluster": 0.52, "HSE06-D3(BJ)": 0.38, "rev-vdW-DF2": 0.43, "RPBE": 0.48, "ωB97M-V on a cluster": 0.57}, {"member": "SiH₂Cl₂(g) → SiH₂Cl* + Cl*", "r²SCAN+rVV10": 0.14, "CCSD(T) on a cluster": 0.24, "HSE06-D3(BJ)": 0.14, "rev-vdW-DF2": 0.17, "RPBE": 0.17, "ωB97M-V on a cluster": 0.25}, {"member": "SiH₂I₂(g) → SiH₂I* + I*", "r²SCAN+rVV10": 0.06, "HSE06-D3(BJ)": 0.04, "rev-vdW-DF2": 0.08, "RPBE": 0.07, "ωB97M-V on a cluster": 0.14}, {"member": "SiH₃CH₃(g) → SiH₂CH₃* + H*", "r²SCAN+rVV10": 0.3, "CCSD(T) on a cluster": 0.4, "HSE06-D3(BJ)": 0.31, "rev-vdW-DF2": 0.34, "RPBE": 0.31, "ωB97M-V on a cluster": 0.42}, {"member": "SiH₄(g) → SiH₃* + H*", "r²SCAN+rVV10": 0.23, "CCSD(T) on a cluster": 0.36, "HSE06-D3(BJ)": 0.25, "rev-vdW-DF2": 0.3, "RPBE": 0.26, "ωB97M-V on a cluster": 0.38}, {"member": "Si₂H₆(g) → SiH₃* + SiH₃*", "r²SCAN+rVV10": 0.47, "CCSD(T) on a cluster": 0.49, "HSE06-D3(BJ)": 0.4, "rev-vdW-DF2": 0.47, "RPBE": 0.82, "ωB97M-V on a cluster": 0.45}, {"member": "Si₂H₆(g) → Si₂H₅* + H*", "r²SCAN+rVV10": 0.26, "CCSD(T) on a cluster": 0.34, "HSE06-D3(BJ)": 0.24, "rev-vdW-DF2": 0.31, "RPBE": 0.34, "ωB97M-V on a cluster": 0.35}, {"member": "Si₄H₁₀(g) → Si₂H₅* + Si₂H₅*", "note": "Its own record lists a doubt.", "r²SCAN+rVV10": 0.7, "HSE06-D3(BJ)": 0.77, "rev-vdW-DF2": 0.68, "RPBE": 0.6, "ωB97M-V on a cluster": 0.91}], "agreement": {"margin": 0.03, "all methods but CCSD(T) on a cluster and RPBE and ωB97M-V on a cluster": {"on_each_member's_sign": {"agree": 19, "disagree": 0, "too_close_to_tell": 1}, "on_each_pair's_order": {"agree": 155, "disagree": 1, "too_close_to_tell": 34}}, "all methods": {"on_each_member's_sign": {"agree": 19, "disagree": 0, "too_close_to_tell": 1}, "on_each_pair's_order": {"agree": 135, "disagree": 28, "too_close_to_tell": 27}}, "HSE06-D3(BJ) against r²SCAN+rVV10": {"on_each_member's_sign": {"agree": 20, "disagree": 0}, "on_each_pair's_order": {"agree": 160, "disagree": 0, "too_close_to_tell": 30}, "mean_difference": 0.0125, "mean_absolute_difference_as_percent_of_the_mean_size": 9.6, "mean_absolute_difference_in_changes_between_members_as_percent_of_their_mean_size": 19.7}, "rev-vdW-DF2 against r²SCAN+rVV10": {"on_each_member's_sign": {"agree": 19, "disagree": 0, "too_close_to_tell": 1}, "on_each_pair's_order": {"agree": 160, "disagree": 1, "too_close_to_tell": 29}, "mean_difference": 0.0115, "mean_absolute_difference_as_percent_of_the_mean_size": 6.7, "mean_absolute_difference_in_changes_between_members_as_percent_of_their_mean_size": 13.8}, "RPBE against r²SCAN+rVV10": {"on_each_member's_sign": {"agree": 20, "disagree": 0}, "on_each_pair's_order": {"agree": 145, "disagree": 15, "too_close_to_tell": 30}, "mean_difference": 0.011, "mean_absolute_difference_as_percent_of_the_mean_size": 24.6, "mean_absolute_difference_in_changes_between_members_as_percent_of_their_mean_size": 55.5}, "ωB97M-V on a cluster against r²SCAN+rVV10": {"on_each_member's_sign": {"agree": 19, "disagree": 0, "too_close_to_tell": 1}, "on_each_pair's_order": {"agree": 151, "disagree": 7, "too_close_to_tell": 32}, "mean_difference": 0.143, "mean_absolute_difference_as_percent_of_the_mean_size": 40.3, "mean_absolute_difference_in_changes_between_members_as_percent_of_their_mean_size": 46.3}, "CCSD(T) on a cluster against r²SCAN+rVV10": {"on_each_member's_sign": {"agree": 12, "disagree": 0, "too_close_to_tell": 1}, "on_each_pair's_order": {"agree": 63, "disagree": 0, "too_close_to_tell": 15}, "mean_difference": 0.112, "mean_absolute_difference_as_percent_of_the_mean_size": 39.8, "mean_absolute_difference_in_changes_between_members_as_percent_of_their_mean_size": 42.9}}}, {"quantity": "the largest rise on the whole way from the reactants to the products, any desorption included, in eV", "methods_and_checks": [{"for": ["AsCl₃(g) → AsCl₂* + Cl*", "AsH₃(g) → AsH₂* + H*", "BH₃(g) → BH₂* + H*", "B₂H₆(g) → BH₃* + BH₃(g)", "Ga(C₂H₅)₃(g) → Ga(C₂H₅)₂* + C₂H₅*", "GaCl₃(g) → GaCl₂* + Cl*", "GeH₃CH₃(g) → GeH₂CH₃* + H*", "GeH₃C₄H₉(g) → GeH₂C₄H₉* + H*", "GeH₄(g) → GeH₃* + H*", "Ge₂H₆(g) → GeH₃* + GeH₃*", "H₂S(g) → SH* + H*", "H₂Se(g) → SeH* + H*", "InCl₃(g) → InCl₂* + Cl*", "PH₂C(CH₃)₃(g) → PHC(CH₃)₃* + H*", "PH₃(g) → PH₂* + H*", "SbCl₃(g) → SbCl₂* + Cl*", "SiHCl₃(g) → SiHCl₂* + Cl*", "SiH₂Cl₂(g) → SiHCl₂* + H*", "SiH₂Cl₂(g) → SiH₂Cl* + Cl*", "SiH₂I₂(g) → SiH₂I* + I*", "SiH₃CH₃(g) → SiH₂CH₃* + H*", "SiH₄(g) → SiH₃* + H*", "Si₂H₆(g) → SiH₃* + SiH₃*", "Si₂H₆(g) → Si₂H₅* + H*", "Si₄H₁₀(g) → Si₂H₅* + Si₂H₅*"], "about": "Plane-wave PAW DFT on slabs in the DFT code, with no zero-point terms. A learned potential proposed the structures, r²SCAN+rVV10 converged them, and any other method is a single point on those. This sort of step missed our check against measurements. Against 3 measured activation energies of hydrides' and HCl's sticking on Si(001) and Ge(001), with zero-point terms added and the lowest of our mechanisms for each, r²SCAN+rVV10 was off by 0.33 eV on average (98% of their mean size), and too low in each. On the same structures the error was 0.26 eV (77%) in HSE06-D3(BJ), 0.21 eV (62%) in rev-vdW-DF2, 0.19 eV (57%) in RPBE. An apparent activation energy of sticking is only a rough measure of the saddle's energy from the gas. RPBE has no dispersion term, so can put a state that dispersion binds, as it does a large adsorbed molecule, far too high. The methods' agreement is therefore also counted without it. A value “on a cluster” is a hybrid's on the slab, corrected to the named method on a cluster that is cut from it, and so isn't independent of that hybrid's."}, {"for": ["PH₂C(CH₃)₃(g) → PH₂* + C(CH₃)₃*"], "about": "Plane-wave PAW DFT on slabs in the DFT code, with no zero-point terms. A learned potential proposed the structures, r²SCAN+rVV10 converged them, and any other method is a single point on those. This sort of step missed our check against measurements. Against 3 measured activation energies of hydrides' and HCl's sticking on Si(001) and Ge(001), with zero-point terms added and the lowest of our mechanisms for each, r²SCAN+rVV10 was off by 0.33 eV on average (98% of their mean size), and too low in each. On the same structures the error was 0.26 eV (77%) in HSE06-D3(BJ), 0.21 eV (62%) in rev-vdW-DF2, 0.19 eV (57%) in RPBE. An apparent activation energy of sticking is only a rough measure of the saddle's energy from the gas. RPBE has no dispersion term, so can put a state that dispersion binds, as it does a large adsorbed molecule, far too high. The methods' agreement is therefore also counted without it."}], "members": [{"member": "AsCl₃(g) → AsCl₂* + Cl*", "note": "No saddle was found.", "r²SCAN+rVV10": 0.0}, {"member": "AsH₃(g) → AsH₂* + H*", "r²SCAN+rVV10": 0.53, "CCSD(T) on a cluster": 0.72, "HSE06-D3(BJ)": 0.59, "rev-vdW-DF2": 0.52, "RPBE": 0.5, "ωB97M-V on a cluster": 0.82}, {"member": "BH₃(g) → BH₂* + H*", "note": "Its own record lists a doubt. Its path starts with one bond already parted, for which no saddle was located.", "r²SCAN+rVV10": 0.04, "CCSD(T) on a cluster": -0.02, "HSE06-D3(BJ)": 0.04, "rev-vdW-DF2": 0.03, "RPBE": 0.04, "ωB97M-V on a cluster": -0.01}, {"member": "B₂H₆(g) → BH₃* + BH₃(g)", "r²SCAN+rVV10": 0.48, "CCSD(T) on a cluster": 0.39, "HSE06-D3(BJ)": 0.52, "rev-vdW-DF2": 0.45, "RPBE": 0.35, "ωB97M-V on a cluster": 0.41}, {"member": "Ga(C₂H₅)₃(g) → Ga(C₂H₅)₂* + C₂H₅*", "note": "No saddle was found.", "r²SCAN+rVV10": 0.0}, {"member": "GaCl₃(g) → GaCl₂* + Cl*", "note": "Its own record lists a doubt. Its saddle is very loose, or another motion's.", "r²SCAN+rVV10": 0.51, "HSE06-D3(BJ)": 0.47, "rev-vdW-DF2": 0.43, "RPBE": 0.23, "ωB97M-V on a cluster": 0.48}, {"member": "GeH₃CH₃(g) → GeH₂CH₃* + H*", "r²SCAN+rVV10": 0.29, "CCSD(T) on a cluster": 0.38, "HSE06-D3(BJ)": 0.28, "rev-vdW-DF2": 0.29, "RPBE": 0.27, "ωB97M-V on a cluster": 0.38}, {"member": "GeH₃C₄H₉(g) → GeH₂C₄H₉* + H*", "r²SCAN+rVV10": 0.31, "HSE06-D3(BJ)": 0.3, "rev-vdW-DF2": 0.3, "RPBE": 0.23, "ωB97M-V on a cluster": 0.4}, {"member": "GeH₄(g) → GeH₃* + H*", "r²SCAN+rVV10": 0.28, "CCSD(T) on a cluster": 0.39, "HSE06-D3(BJ)": 0.27, "rev-vdW-DF2": 0.3, "RPBE": 0.28, "ωB97M-V on a cluster": 0.39}, {"member": "Ge₂H₆(g) → GeH₃* + GeH₃*", "note": "Its own record lists a doubt.", "r²SCAN+rVV10": 0.87, "HSE06-D3(BJ)": 0.84, "rev-vdW-DF2": 0.87, "RPBE": 1.2, "ωB97M-V on a cluster": 1.02}, {"member": "H₂S(g) → SH* + H*", "r²SCAN+rVV10": 0.23, "CCSD(T) on a cluster": 0.4, "HSE06-D3(BJ)": 0.27, "rev-vdW-DF2": 0.25, "RPBE": 0.21, "ωB97M-V on a cluster": 0.46}, {"member": "H₂Se(g) → SeH* + H*", "r²SCAN+rVV10": 0.15, "CCSD(T) on a cluster": 0.27, "HSE06-D3(BJ)": 0.18, "rev-vdW-DF2": 0.16, "RPBE": 0.12, "ωB97M-V on a cluster": 0.33}, {"member": "InCl₃(g) → InCl₂* + Cl*", "note": "No saddle was found, and the barrier is unknown."}, {"member": "PH₂C(CH₃)₃(g) → PHC(CH₃)₃* + H*", "r²SCAN+rVV10": 0.89, "HSE06-D3(BJ)": 1.03, "rev-vdW-DF2": 0.9, "RPBE": 0.82, "ωB97M-V on a cluster": 1.28}, {"member": "PH₂C(CH₃)₃(g) → PH₂* + C(CH₃)₃*", "note": "No path was found."}, {"member": "PH₃(g) → PH₂* + H*", "r²SCAN+rVV10": 0.68, "CCSD(T) on a cluster": 0.9, "HSE06-D3(BJ)": 0.76, "rev-vdW-DF2": 0.67, "RPBE": 0.64, "ωB97M-V on a cluster": 1.0}, {"member": "SbCl₃(g) → SbCl₂* + Cl*", "note": "A path with no barrier was found. The rise from the adsorbed complex is unknown."}, {"member": "SiHCl₃(g) → SiHCl₂* + Cl*", "r²SCAN+rVV10": 0.29, "HSE06-D3(BJ)": 0.26, "rev-vdW-DF2": 0.3, "RPBE": 0.58, "ωB97M-V on a cluster": 0.4}, {"member": "SiH₂Cl₂(g) → SiHCl₂* + H*", "r²SCAN+rVV10": 0.34, "CCSD(T) on a cluster": 0.52, "HSE06-D3(BJ)": 0.38, "rev-vdW-DF2": 0.43, "RPBE": 0.54, "ωB97M-V on a cluster": 0.57}, {"member": "SiH₂Cl₂(g) → SiH₂Cl* + Cl*", "r²SCAN+rVV10": 0.14, "CCSD(T) on a cluster": 0.24, "HSE06-D3(BJ)": 0.14, "rev-vdW-DF2": 0.17, "RPBE": 0.23, "ωB97M-V on a cluster": 0.25}, {"member": "SiH₂I₂(g) → SiH₂I* + I*", "r²SCAN+rVV10": 0.06, "HSE06-D3(BJ)": 0.04, "rev-vdW-DF2": 0.08, "RPBE": 0.07, "ωB97M-V on a cluster": 0.14}, {"member": "SiH₃CH₃(g) → SiH₂CH₃* + H*", "r²SCAN+rVV10": 0.3, "CCSD(T) on a cluster": 0.4, "HSE06-D3(BJ)": 0.31, "rev-vdW-DF2": 0.34, "RPBE": 0.31, "ωB97M-V on a cluster": 0.42}, {"member": "SiH₄(g) → SiH₃* + H*", "r²SCAN+rVV10": 0.23, "CCSD(T) on a cluster": 0.36, "HSE06-D3(BJ)": 0.25, "rev-vdW-DF2": 0.3, "RPBE": 0.26, "ωB97M-V on a cluster": 0.38}, {"member": "Si₂H₆(g) → SiH₃* + SiH₃*", "r²SCAN+rVV10": 0.47, "CCSD(T) on a cluster": 0.49, "HSE06-D3(BJ)": 0.4, "rev-vdW-DF2": 0.47, "RPBE": 0.86, "ωB97M-V on a cluster": 0.45}, {"member": "Si₂H₆(g) → Si₂H₅* + H*", "r²SCAN+rVV10": 0.26, "CCSD(T) on a cluster": 0.34, "HSE06-D3(BJ)": 0.24, "rev-vdW-DF2": 0.31, "RPBE": 0.34, "ωB97M-V on a cluster": 0.35}, {"member": "Si₄H₁₀(g) → Si₂H₅* + Si₂H₅*", "note": "Its own record lists a doubt.", "r²SCAN+rVV10": 0.7, "HSE06-D3(BJ)": 0.77, "rev-vdW-DF2": 0.68, "RPBE": 1.02, "ωB97M-V on a cluster": 0.91}], "agreement": {"margin": 0.03, "all methods but CCSD(T) on a cluster and RPBE and ωB97M-V on a cluster": {"on_each_member's_sign": {"agree": 20, "disagree": 0, "too_close_to_tell": 1}, "on_each_pair's_order": {"agree": 172, "disagree": 1, "too_close_to_tell": 37}}, "all methods": {"on_each_member's_sign": {"agree": 20, "disagree": 0, "too_close_to_tell": 1}, "on_each_pair's_order": {"agree": 140, "disagree": 35, "too_close_to_tell": 35}}, "HSE06-D3(BJ) against r²SCAN+rVV10": {"on_each_member's_sign": {"agree": 21, "disagree": 0}, "on_each_pair's_order": {"agree": 178, "disagree": 0, "too_close_to_tell": 32}, "mean_difference": 0.0138, "mean_absolute_difference_as_percent_of_the_mean_size": 9.6, "mean_absolute_difference_in_changes_between_members_as_percent_of_their_mean_size": 19.7}, "rev-vdW-DF2 against r²SCAN+rVV10": {"on_each_member's_sign": {"agree": 20, "disagree": 0, "too_close_to_tell": 1}, "on_each_pair's_order": {"agree": 177, "disagree": 1, "too_close_to_tell": 32}, "mean_difference": 0.00952, "mean_absolute_difference_as_percent_of_the_mean_size": 6.7, "mean_absolute_difference_in_changes_between_members_as_percent_of_their_mean_size": 14.3}, "RPBE against r²SCAN+rVV10": {"on_each_member's_sign": {"agree": 21, "disagree": 0}, "on_each_pair's_order": {"agree": 156, "disagree": 17, "too_close_to_tell": 37}, "mean_difference": 0.05, "mean_absolute_difference_as_percent_of_the_mean_size": 30.4, "mean_absolute_difference_in_changes_between_members_as_percent_of_their_mean_size": 67.0}, "ωB97M-V on a cluster against r²SCAN+rVV10": {"on_each_member's_sign": {"agree": 20, "disagree": 0, "too_close_to_tell": 1}, "on_each_pair's_order": {"agree": 161, "disagree": 9, "too_close_to_tell": 40}, "mean_difference": 0.132, "mean_absolute_difference_as_percent_of_the_mean_size": 38.8, "mean_absolute_difference_in_changes_between_members_as_percent_of_their_mean_size": 50.0}, "CCSD(T) on a cluster against r²SCAN+rVV10": {"on_each_member's_sign": {"agree": 13, "disagree": 0, "too_close_to_tell": 1}, "on_each_pair's_order": {"agree": 69, "disagree": 1, "too_close_to_tell": 21}, "mean_difference": 0.0971, "mean_absolute_difference_as_percent_of_the_mean_size": 37.6, "mean_absolute_difference_in_changes_between_members_as_percent_of_their_mean_size": 50.8}}}, {"quantity": "the saddle's energy from the gas, in eV", "methods_and_checks": [{"for": ["AsCl₃(g) → AsCl₂* + Cl*", "AsH₃(g) → AsH₂* + H*", "BH₃(g) → BH₂* + H*", "B₂H₆(g) → BH₃* + BH₃(g)", "Ga(C₂H₅)₃(g) → Ga(C₂H₅)₂* + C₂H₅*", "GaCl₃(g) → GaCl₂* + Cl*", "GeH₃CH₃(g) → GeH₂CH₃* + H*", "GeH₃C₄H₉(g) → GeH₂C₄H₉* + H*", "GeH₄(g) → GeH₃* + H*", "Ge₂H₆(g) → GeH₃* + GeH₃*", "H₂S(g) → SH* + H*", "H₂Se(g) → SeH* + H*", "InCl₃(g) → InCl₂* + Cl*", "PH₂C(CH₃)₃(g) → PHC(CH₃)₃* + H*", "PH₃(g) → PH₂* + H*", "SbCl₃(g) → SbCl₂* + Cl*", "SiHCl₃(g) → SiHCl₂* + Cl*", "SiH₂Cl₂(g) → SiHCl₂* + H*", "SiH₂Cl₂(g) → SiH₂Cl* + Cl*", "SiH₂I₂(g) → SiH₂I* + I*", "SiH₃CH₃(g) → SiH₂CH₃* + H*", "SiH₄(g) → SiH₃* + H*", "Si₂H₆(g) → SiH₃* + SiH₃*", "Si₂H₆(g) → Si₂H₅* + H*", "Si₄H₁₀(g) → Si₂H₅* + Si₂H₅*"], "about": "Plane-wave PAW DFT on slabs in the DFT code, with no zero-point terms. A learned potential proposed the structures, r²SCAN+rVV10 converged them, and any other method is a single point on those. This sort of step missed our check against measurements. Against 3 measured activation energies of hydrides' and HCl's sticking on Si(001) and Ge(001), with zero-point terms added and the lowest of our mechanisms for each, r²SCAN+rVV10 was off by 0.33 eV on average (98% of their mean size), and too low in each. On the same structures the error was 0.26 eV (77%) in HSE06-D3(BJ), 0.21 eV (62%) in rev-vdW-DF2, 0.19 eV (57%) in RPBE. An apparent activation energy of sticking is only a rough measure of the saddle's energy from the gas. RPBE has no dispersion term, so can put a state that dispersion binds, as it does a large adsorbed molecule, far too high. The methods' agreement is therefore also counted without it. A value “on a cluster” is a hybrid's on the slab, corrected to the named method on a cluster that is cut from it, and so isn't independent of that hybrid's."}, {"for": ["PH₂C(CH₃)₃(g) → PH₂* + C(CH₃)₃*"], "about": "Plane-wave PAW DFT on slabs in the DFT code, with no zero-point terms. A learned potential proposed the structures, r²SCAN+rVV10 converged them, and any other method is a single point on those. This sort of step missed our check against measurements. Against 3 measured activation energies of hydrides' and HCl's sticking on Si(001) and Ge(001), with zero-point terms added and the lowest of our mechanisms for each, r²SCAN+rVV10 was off by 0.33 eV on average (98% of their mean size), and too low in each. On the same structures the error was 0.26 eV (77%) in HSE06-D3(BJ), 0.21 eV (62%) in rev-vdW-DF2, 0.19 eV (57%) in RPBE. An apparent activation energy of sticking is only a rough measure of the saddle's energy from the gas. RPBE has no dispersion term, so can put a state that dispersion binds, as it does a large adsorbed molecule, far too high. The methods' agreement is therefore also counted without it."}], "members": [{"member": "AsCl₃(g) → AsCl₂* + Cl*", "note": "A path with no barrier was found."}, {"member": "AsH₃(g) → AsH₂* + H*", "r²SCAN+rVV10": -0.64, "CCSD(T) on a cluster": -0.49, "HSE06-D3(BJ)": -0.8, "rev-vdW-DF2": -0.53, "RPBE": -0.01, "ωB97M-V on a cluster": -0.45}, {"member": "BH₃(g) → BH₂* + H*", "note": "Its own record lists a doubt. Its path starts with one bond already parted, for which no saddle was located.", "r²SCAN+rVV10": -2.27, "CCSD(T) on a cluster": -2.04, "HSE06-D3(BJ)": -2.23, "rev-vdW-DF2": -2.04, "RPBE": -1.66, "ωB97M-V on a cluster": -2.13}, {"member": "B₂H₆(g) → BH₃* + BH₃(g)", "note": "Only a part of the step has a saddle."}, {"member": "Ga(C₂H₅)₃(g) → Ga(C₂H₅)₂* + C₂H₅*", "note": "A path with no barrier was found."}, {"member": "GaCl₃(g) → GaCl₂* + Cl*", "note": "Its own record lists a doubt. Its saddle is very loose, or another motion's.", "r²SCAN+rVV10": -0.59, "HSE06-D3(BJ)": -0.75, "rev-vdW-DF2": -0.58, "RPBE": 0.15, "ωB97M-V on a cluster": -0.73}, {"member": "GeH₃CH₃(g) → GeH₂CH₃* + H*", "r²SCAN+rVV10": -0.54, "CCSD(T) on a cluster": -0.42, "HSE06-D3(BJ)": -0.69, "rev-vdW-DF2": -0.5, "RPBE": 0.09, "ωB97M-V on a cluster": -0.51}, {"member": "GeH₃C₄H₉(g) → GeH₂C₄H₉* + H*", "r²SCAN+rVV10": -0.76, "HSE06-D3(BJ)": -0.94, "rev-vdW-DF2": -0.73, "RPBE": 0.23, "ωB97M-V on a cluster": -0.77}, {"member": "GeH₄(g) → GeH₃* + H*", "r²SCAN+rVV10": -0.32, "CCSD(T) on a cluster": -0.17, "HSE06-D3(BJ)": -0.45, "rev-vdW-DF2": -0.28, "RPBE": 0.2, "ωB97M-V on a cluster": -0.27}, {"member": "Ge₂H₆(g) → GeH₃* + GeH₃*", "note": "Its own record lists a doubt.", "r²SCAN+rVV10": 0.09, "HSE06-D3(BJ)": -0.13, "rev-vdW-DF2": 0.08, "RPBE": 1.13, "ωB97M-V on a cluster": 0.15}, {"member": "H₂S(g) → SH* + H*", "r²SCAN+rVV10": -0.94, "CCSD(T) on a cluster": -0.73, "HSE06-D3(BJ)": -1.01, "rev-vdW-DF2": -0.89, "RPBE": -0.4, "ωB97M-V on a cluster": -0.77}, {"member": "H₂Se(g) → SeH* + H*", "r²SCAN+rVV10": -1.05, "CCSD(T) on a cluster": -0.92, "HSE06-D3(BJ)": -1.19, "rev-vdW-DF2": -1.02, "RPBE": -0.5, "ωB97M-V on a cluster": -0.94}, {"member": "InCl₃(g) → InCl₂* + Cl*", "note": "No saddle was found, and the barrier is unknown."}, {"member": "PH₂C(CH₃)₃(g) → PHC(CH₃)₃* + H*", "r²SCAN+rVV10": -1.17, "HSE06-D3(BJ)": -1.24, "rev-vdW-DF2": -1.02, "RPBE": -0.07, "ωB97M-V on a cluster": -0.82}, {"member": "PH₂C(CH₃)₃(g) → PH₂* + C(CH₃)₃*", "note": "No path was found."}, {"member": "PH₃(g) → PH₂* + H*", "r²SCAN+rVV10": -0.8, "CCSD(T) on a cluster": -0.56, "HSE06-D3(BJ)": -0.87, "rev-vdW-DF2": -0.68, "RPBE": -0.18, "ωB97M-V on a cluster": -0.49}, {"member": "SbCl₃(g) → SbCl₂* + Cl*", "note": "A path with no barrier was found."}, {"member": "SiHCl₃(g) → SiHCl₂* + Cl*", "r²SCAN+rVV10": -0.3, "HSE06-D3(BJ)": -0.52, "rev-vdW-DF2": -0.3, "RPBE": 0.58, "ωB97M-V on a cluster": -0.36}, {"member": "SiH₂Cl₂(g) → SiHCl₂* + H*", "r²SCAN+rVV10": -0.3, "CCSD(T) on a cluster": -0.15, "HSE06-D3(BJ)": -0.44, "rev-vdW-DF2": -0.21, "RPBE": 0.54, "ωB97M-V on a cluster": -0.23}, {"member": "SiH₂Cl₂(g) → SiH₂Cl* + Cl*", "r²SCAN+rVV10": -0.51, "CCSD(T) on a cluster": -0.43, "HSE06-D3(BJ)": -0.69, "rev-vdW-DF2": -0.48, "RPBE": 0.23, "ωB97M-V on a cluster": -0.55}, {"member": "SiH₂I₂(g) → SiH₂I* + I*", "r²SCAN+rVV10": -0.88, "HSE06-D3(BJ)": -1.2, "rev-vdW-DF2": -0.86, "RPBE": -0.04, "ωB97M-V on a cluster": -0.97}, {"member": "SiH₃CH₃(g) → SiH₂CH₃* + H*", "r²SCAN+rVV10": -0.48, "CCSD(T) on a cluster": -0.34, "HSE06-D3(BJ)": -0.6, "rev-vdW-DF2": -0.39, "RPBE": 0.18, "ωB97M-V on a cluster": -0.43}, {"member": "SiH₄(g) → SiH₃* + H*", "r²SCAN+rVV10": -0.32, "CCSD(T) on a cluster": -0.16, "HSE06-D3(BJ)": -0.43, "rev-vdW-DF2": -0.22, "RPBE": 0.24, "ωB97M-V on a cluster": -0.25}, {"member": "Si₂H₆(g) → SiH₃* + SiH₃*", "r²SCAN+rVV10": -0.19, "CCSD(T) on a cluster": -0.18, "HSE06-D3(BJ)": -0.44, "rev-vdW-DF2": -0.21, "RPBE": 0.86, "ωB97M-V on a cluster": -0.31}, {"member": "Si₂H₆(g) → Si₂H₅* + H*", "r²SCAN+rVV10": -0.44, "CCSD(T) on a cluster": -0.36, "HSE06-D3(BJ)": -0.62, "rev-vdW-DF2": -0.38, "RPBE": 0.33, "ωB97M-V on a cluster": -0.44}, {"member": "Si₄H₁₀(g) → Si₂H₅* + Si₂H₅*", "note": "Its own record lists a doubt.", "r²SCAN+rVV10": -0.15, "HSE06-D3(BJ)": -0.39, "rev-vdW-DF2": -0.16, "RPBE": 1.02, "ωB97M-V on a cluster": -0.14}], "agreement": {"margin": 0.03, "all methods but CCSD(T) on a cluster and RPBE and ωB97M-V on a cluster": {"on_each_member's_sign": {"agree": 19, "disagree": 1}, "on_each_pair's_order": {"agree": 172, "disagree": 3, "too_close_to_tell": 15}}, "all methods": {"on_each_member's_sign": {"agree": 6, "disagree": 13, "too_close_to_tell": 1}, "on_each_pair's_order": {"agree": 146, "disagree": 27, "too_close_to_tell": 17}}, "HSE06-D3(BJ) against r²SCAN+rVV10": {"on_each_member's_sign": {"agree": 19, "disagree": 1}, "on_each_pair's_order": {"agree": 175, "disagree": 2, "too_close_to_tell": 13}, "mean_difference": -0.153, "mean_absolute_difference_as_percent_of_the_mean_size": 24.7, "mean_absolute_difference_in_changes_between_members_as_percent_of_their_mean_size": 17.0}, "rev-vdW-DF2 against r²SCAN+rVV10": {"on_each_member's_sign": {"agree": 20, "disagree": 0}, "on_each_pair's_order": {"agree": 174, "disagree": 2, "too_close_to_tell": 14}, "mean_difference": 0.058, "mean_absolute_difference_as_percent_of_the_mean_size": 9.7, "mean_absolute_difference_in_changes_between_members_as_percent_of_their_mean_size": 13.3}, "RPBE against r²SCAN+rVV10": {"on_each_member's_sign": {"agree": 7, "disagree": 12, "too_close_to_tell": 1}, "on_each_pair's_order": {"agree": 162, "disagree": 11, "too_close_to_tell": 17}, "mean_difference": 0.774, "mean_absolute_difference_as_percent_of_the_mean_size": 121.5, "mean_absolute_difference_in_changes_between_members_as_percent_of_their_mean_size": 45.6}, "ωB97M-V on a cluster against r²SCAN+rVV10": {"on_each_member's_sign": {"agree": 20, "disagree": 0}, "on_each_pair's_order": {"agree": 164, "disagree": 12, "too_close_to_tell": 14}, "mean_difference": 0.0575, "mean_absolute_difference_as_percent_of_the_mean_size": 16.2, "mean_absolute_difference_in_changes_between_members_as_percent_of_their_mean_size": 28.2}, "CCSD(T) on a cluster against r²SCAN+rVV10": {"on_each_member's_sign": {"agree": 13, "disagree": 0}, "on_each_pair's_order": {"agree": 69, "disagree": 0, "too_close_to_tell": 9}, "mean_difference": 0.142, "mean_absolute_difference_as_percent_of_the_mean_size": 21.0, "mean_absolute_difference_in_changes_between_members_as_percent_of_their_mean_size": 13.7}}}, {"quantity": "the reaction energy, in eV", "methods_and_checks": [{"for": ["AsCl₃(g) → AsCl₂* + Cl*", "AsH₃(g) → AsH₂* + H*", "BH₃(g) → BH₂* + H*", "B₂H₆(g) → BH₃* + BH₃(g)", "Ga(C₂H₅)₃(g) → Ga(C₂H₅)₂* + C₂H₅*", "GaCl₃(g) → GaCl₂* + Cl*", "GeH₃CH₃(g) → GeH₂CH₃* + H*", "GeH₃C₄H₉(g) → GeH₂C₄H₉* + H*", "GeH₄(g) → GeH₃* + H*", "Ge₂H₆(g) → GeH₃* + GeH₃*", "H₂S(g) → SH* + H*", "H₂Se(g) → SeH* + H*", "InCl₃(g) → InCl₂* + Cl*", "PH₂C(CH₃)₃(g) → PHC(CH₃)₃* + H*", "PH₃(g) → PH₂* + H*", "SbCl₃(g) → SbCl₂* + Cl*", "SiHCl₃(g) → SiHCl₂* + Cl*", "SiH₂Cl₂(g) → SiHCl₂* + H*", "SiH₂Cl₂(g) → SiH₂Cl* + Cl*", "SiH₂I₂(g) → SiH₂I* + I*", "SiH₃CH₃(g) → SiH₂CH₃* + H*", "SiH₄(g) → SiH₃* + H*", "Si₂H₆(g) → SiH₃* + SiH₃*", "Si₂H₆(g) → Si₂H₅* + H*", "Si₄H₁₀(g) → Si₂H₅* + Si₂H₅*"], "about": "Plane-wave PAW DFT on slabs in the DFT code, with no zero-point terms. A learned potential proposed the structures, r²SCAN+rVV10 converged them, and any other method is a single point on those. This sort of step missed our check against measurements. Against 3 measured activation energies of hydrides' and HCl's sticking on Si(001) and Ge(001), with zero-point terms added and the lowest of our mechanisms for each, r²SCAN+rVV10 was off by 0.33 eV on average (98% of their mean size), and too low in each. On the same structures the error was 0.26 eV (77%) in HSE06-D3(BJ), 0.21 eV (62%) in rev-vdW-DF2, 0.19 eV (57%) in RPBE. An apparent activation energy of sticking is only a rough measure of the saddle's energy from the gas. RPBE has no dispersion term, so can put a state that dispersion binds, as it does a large adsorbed molecule, far too high. The methods' agreement is therefore also counted without it. A value “on a cluster” is a hybrid's on the slab, corrected to the named method on a cluster that is cut from it, and so isn't independent of that hybrid's."}, {"for": ["PH₂C(CH₃)₃(g) → PH₂* + C(CH₃)₃*"], "about": "Plane-wave PAW DFT on slabs in the DFT code, with no zero-point terms. A learned potential proposed the structures, r²SCAN+rVV10 converged them, and any other method is a single point on those. This sort of step missed our check against measurements. Against 3 measured activation energies of hydrides' and HCl's sticking on Si(001) and Ge(001), with zero-point terms added and the lowest of our mechanisms for each, r²SCAN+rVV10 was off by 0.33 eV on average (98% of their mean size), and too low in each. On the same structures the error was 0.26 eV (77%) in HSE06-D3(BJ), 0.21 eV (62%) in rev-vdW-DF2, 0.19 eV (57%) in RPBE. An apparent activation energy of sticking is only a rough measure of the saddle's energy from the gas. RPBE has no dispersion term, so can put a state that dispersion binds, as it does a large adsorbed molecule, far too high. The methods' agreement is therefore also counted without it."}], "members": [{"member": "AsCl₃(g) → AsCl₂* + Cl*", "r²SCAN+rVV10": -2.82, "HSE06-D3(BJ)": -3.0, "rev-vdW-DF2": -2.54, "RPBE": -1.43, "ωB97M-V on a cluster": -2.94}, {"member": "AsH₃(g) → AsH₂* + H*", "r²SCAN+rVV10": -2.67, "CCSD(T) on a cluster": -2.69, "HSE06-D3(BJ)": -2.76, "rev-vdW-DF2": -2.43, "RPBE": -1.91, "ωB97M-V on a cluster": -2.74}, {"member": "BH₃(g) → BH₂* + H*", "note": "Its own record lists a doubt.", "r²SCAN+rVV10": -2.33, "CCSD(T) on a cluster": -2.15, "HSE06-D3(BJ)": -2.28, "rev-vdW-DF2": -2.1, "RPBE": -1.72, "ωB97M-V on a cluster": -2.23}, {"member": "B₂H₆(g) → BH₃* + BH₃(g)", "r²SCAN+rVV10": -0.16, "CCSD(T) on a cluster": -0.16, "HSE06-D3(BJ)": -0.1, "rev-vdW-DF2": -0.02, "RPBE": 0.25, "ωB97M-V on a cluster": -0.2}, {"member": "Ga(C₂H₅)₃(g) → Ga(C₂H₅)₂* + C₂H₅*", "r²SCAN+rVV10": -3.26, "HSE06-D3(BJ)": -3.34, "rev-vdW-DF2": -2.98, "RPBE": -1.5}, {"member": "GaCl₃(g) → GaCl₂* + Cl*", "note": "Its own record lists a doubt.", "r²SCAN+rVV10": -2.62, "HSE06-D3(BJ)": -2.76, "rev-vdW-DF2": -2.41, "RPBE": -1.48}, {"member": "GeH₃CH₃(g) → GeH₂CH₃* + H*", "r²SCAN+rVV10": -2.66, "CCSD(T) on a cluster": -2.69, "HSE06-D3(BJ)": -2.76, "rev-vdW-DF2": -2.43, "RPBE": -1.79, "ωB97M-V on a cluster": -2.73}, {"member": "GeH₃C₄H₉(g) → GeH₂C₄H₉* + H*", "r²SCAN+rVV10": -2.83, "HSE06-D3(BJ)": -2.95, "rev-vdW-DF2": -2.6, "RPBE": -1.65}, {"member": "GeH₄(g) → GeH₃* + H*", "r²SCAN+rVV10": -2.55, "CCSD(T) on a cluster": -2.57, "HSE06-D3(BJ)": -2.64, "rev-vdW-DF2": -2.32, "RPBE": -1.79, "ωB97M-V on a cluster": -2.61}, {"member": "Ge₂H₆(g) → GeH₃* + GeH₃*", "note": "Its own record lists a doubt.", "r²SCAN+rVV10": -2.67, "HSE06-D3(BJ)": -2.89, "rev-vdW-DF2": -2.44, "RPBE": -1.49, "ωB97M-V on a cluster": -2.8}, {"member": "H₂S(g) → SH* + H*", "r²SCAN+rVV10": -2.81, "CCSD(T) on a cluster": -2.77, "HSE06-D3(BJ)": -2.82, "rev-vdW-DF2": -2.56, "RPBE": -2.08, "ωB97M-V on a cluster": -2.85}, {"member": "H₂Se(g) → SeH* + H*", "r²SCAN+rVV10": -2.92, "CCSD(T) on a cluster": -2.92, "HSE06-D3(BJ)": -2.98, "rev-vdW-DF2": -2.67, "RPBE": -2.15, "ωB97M-V on a cluster": -2.99}, {"member": "InCl₃(g) → InCl₂* + Cl*", "note": "Its own record lists a doubt.", "r²SCAN+rVV10": -2.92, "HSE06-D3(BJ)": -3.07, "rev-vdW-DF2": -2.67, "RPBE": -1.73, "ωB97M-V on a cluster": -3.0}, {"member": "PH₂C(CH₃)₃(g) → PHC(CH₃)₃* + H*", "r²SCAN+rVV10": -2.61, "HSE06-D3(BJ)": -2.71, "rev-vdW-DF2": -2.39, "RPBE": -1.36}, {"member": "PH₂C(CH₃)₃(g) → PH₂* + C(CH₃)₃*", "r²SCAN+rVV10": -2.49, "HSE06-D3(BJ)": -2.63, "rev-vdW-DF2": -2.24, "RPBE": -0.63}, {"member": "PH₃(g) → PH₂* + H*", "r²SCAN+rVV10": -2.55, "CCSD(T) on a cluster": -2.54, "HSE06-D3(BJ)": -2.62, "rev-vdW-DF2": -2.33, "RPBE": -1.83, "ωB97M-V on a cluster": -2.6}, {"member": "SbCl₃(g) → SbCl₂* + Cl*", "r²SCAN+rVV10": -2.62, "HSE06-D3(BJ)": -2.89, "rev-vdW-DF2": -2.36, "RPBE": -0.97, "ωB97M-V on a cluster": -2.82}, {"member": "SiHCl₃(g) → SiHCl₂* + Cl*", "r²SCAN+rVV10": -2.16, "HSE06-D3(BJ)": -2.35, "rev-vdW-DF2": -1.97, "RPBE": -0.93, "ωB97M-V on a cluster": -2.24}, {"member": "SiH₂Cl₂(g) → SiHCl₂* + H*", "r²SCAN+rVV10": -2.33, "CCSD(T) on a cluster": -2.32, "HSE06-D3(BJ)": -2.45, "rev-vdW-DF2": -2.1, "RPBE": -1.29, "ωB97M-V on a cluster": -2.36}, {"member": "SiH₂Cl₂(g) → SiH₂Cl* + Cl*", "r²SCAN+rVV10": -2.28, "CCSD(T) on a cluster": -2.31, "HSE06-D3(BJ)": -2.45, "rev-vdW-DF2": -2.09, "RPBE": -1.26, "ωB97M-V on a cluster": -2.35}, {"member": "SiH₂I₂(g) → SiH₂I* + I*", "r²SCAN+rVV10": -2.5, "HSE06-D3(BJ)": -2.81, "rev-vdW-DF2": -2.29, "RPBE": -1.16, "ωB97M-V on a cluster": -2.67}, {"member": "SiH₃CH₃(g) → SiH₂CH₃* + H*", "r²SCAN+rVV10": -2.51, "CCSD(T) on a cluster": -2.51, "HSE06-D3(BJ)": -2.61, "rev-vdW-DF2": -2.29, "RPBE": -1.67, "ωB97M-V on a cluster": -2.55}, {"member": "SiH₄(g) → SiH₃* + H*", "r²SCAN+rVV10": -2.41, "CCSD(T) on a cluster": -2.39, "HSE06-D3(BJ)": -2.5, "rev-vdW-DF2": -2.18, "RPBE": -1.68, "ωB97M-V on a cluster": -2.43}, {"member": "Si₂H₆(g) → SiH₃* + SiH₃*", "r²SCAN+rVV10": -2.68, "CCSD(T) on a cluster": -2.77, "HSE06-D3(BJ)": -2.88, "rev-vdW-DF2": -2.47, "RPBE": -1.54, "ωB97M-V on a cluster": -2.79}, {"member": "Si₂H₆(g) → Si₂H₅* + H*", "r²SCAN+rVV10": -2.59, "HSE06-D3(BJ)": -2.74, "rev-vdW-DF2": -2.38, "RPBE": -1.66}, {"member": "Si₄H₁₀(g) → Si₂H₅* + Si₂H₅*", "note": "Its own record lists a doubt.", "r²SCAN+rVV10": -2.69, "HSE06-D3(BJ)": -2.98, "rev-vdW-DF2": -2.48, "RPBE": -0.98, "ωB97M-V on a cluster": -2.86}], "agreement": {"margin": 0.03, "all methods but RPBE and ωB97M-V on a cluster and CCSD(T) on a cluster": {"on_each_member's_sign": {"agree": 25, "disagree": 0, "too_close_to_tell": 1}, "on_each_pair's_order": {"agree": 266, "disagree": 17, "too_close_to_tell": 42}}, "all methods": {"on_each_member's_sign": {"agree": 25, "disagree": 1}, "on_each_pair's_order": {"agree": 166, "disagree": 122, "too_close_to_tell": 37}}, "HSE06-D3(BJ) against r²SCAN+rVV10": {"on_each_member's_sign": {"agree": 26, "disagree": 0}, "on_each_pair's_order": {"agree": 268, "disagree": 15, "too_close_to_tell": 42}, "mean_difference": -0.128, "mean_absolute_difference_as_percent_of_the_mean_size": 5.4, "mean_absolute_difference_in_changes_between_members_as_percent_of_their_mean_size": 23.4}, "rev-vdW-DF2 against r²SCAN+rVV10": {"on_each_member's_sign": {"agree": 25, "disagree": 0, "too_close_to_tell": 1}, "on_each_pair's_order": {"agree": 292, "disagree": 0, "too_close_to_tell": 33}, "mean_difference": 0.227, "mean_absolute_difference_as_percent_of_the_mean_size": 9.0, "mean_absolute_difference_in_changes_between_members_as_percent_of_their_mean_size": 7.3}, "RPBE against r²SCAN+rVV10": {"on_each_member's_sign": {"agree": 25, "disagree": 1}, "on_each_pair's_order": {"agree": 197, "disagree": 90, "too_close_to_tell": 38}, "mean_difference": 1.08, "mean_absolute_difference_as_percent_of_the_mean_size": 43.0, "mean_absolute_difference_in_changes_between_members_as_percent_of_their_mean_size": 99.7}, "ωB97M-V on a cluster against r²SCAN+rVV10": {"on_each_member's_sign": {"agree": 20, "disagree": 0}, "on_each_pair's_order": {"agree": 164, "disagree": 5, "too_close_to_tell": 21}, "mean_difference": -0.076, "mean_absolute_difference_as_percent_of_the_mean_size": 3.5, "mean_absolute_difference_in_changes_between_members_as_percent_of_their_mean_size": 15.1}, "CCSD(T) on a cluster against r²SCAN+rVV10": {"on_each_member's_sign": {"agree": 13, "disagree": 0}, "on_each_pair's_order": {"agree": 69, "disagree": 1, "too_close_to_tell": 8}, "mean_difference": 0.00538, "mean_absolute_difference_as_percent_of_the_mean_size": 1.5, "mean_absolute_difference_in_changes_between_members_as_percent_of_their_mean_size": 10.5}}}, {"quantity": "the adsorption energy, in eV", "methods_and_checks": [{"for": ["AsH₃(g) → AsH₂* + H*", "B₂H₆(g) → BH₃* + BH₃(g)", "GaCl₃(g) → GaCl₂* + Cl*", "GeH₃CH₃(g) → GeH₂CH₃* + H*", "GeH₃C₄H₉(g) → GeH₂C₄H₉* + H*", "GeH₄(g) → GeH₃* + H*", "Ge₂H₆(g) → GeH₃* + GeH₃*", "H₂S(g) → SH* + H*", "H₂Se(g) → SeH* + H*", "PH₂C(CH₃)₃(g) → PHC(CH₃)₃* + H*", "PH₃(g) → PH₂* + H*", "SbCl₃(g) → SbCl₂* + Cl*", "SiHCl₃(g) → SiHCl₂* + Cl*", "SiH₂Cl₂(g) → SiHCl₂* + H*", "SiH₂Cl₂(g) → SiH₂Cl* + Cl*", "SiH₂I₂(g) → SiH₂I* + I*", "SiH₃CH₃(g) → SiH₂CH₃* + H*", "SiH₄(g) → SiH₃* + H*", "Si₂H₆(g) → SiH₃* + SiH₃*", "Si₂H₆(g) → Si₂H₅* + H*", "Si₄H₁₀(g) → Si₂H₅* + Si₂H₅*"], "about": "Plane-wave PAW DFT on slabs in the DFT code, with no zero-point terms. A learned potential proposed the structures, r²SCAN+rVV10 converged them, and any other method is a single point on those. This sort of step missed our check against measurements. Against 3 measured activation energies of hydrides' and HCl's sticking on Si(001) and Ge(001), with zero-point terms added and the lowest of our mechanisms for each, r²SCAN+rVV10 was off by 0.33 eV on average (98% of their mean size), and too low in each. On the same structures the error was 0.26 eV (77%) in HSE06-D3(BJ), 0.21 eV (62%) in rev-vdW-DF2, 0.19 eV (57%) in RPBE. An apparent activation energy of sticking is only a rough measure of the saddle's energy from the gas. RPBE has no dispersion term, so can put a state that dispersion binds, as it does a large adsorbed molecule, far too high. The methods' agreement is therefore also counted without it. A value “on a cluster” is a hybrid's on the slab, corrected to the named method on a cluster that is cut from it, and so isn't independent of that hybrid's."}, {"for": ["PH₂C(CH₃)₃(g) → PH₂* + C(CH₃)₃*"], "about": "Plane-wave PAW DFT on slabs in the DFT code, with no zero-point terms. A learned potential proposed the structures, r²SCAN+rVV10 converged them, and any other method is a single point on those. This sort of step missed our check against measurements. Against 3 measured activation energies of hydrides' and HCl's sticking on Si(001) and Ge(001), with zero-point terms added and the lowest of our mechanisms for each, r²SCAN+rVV10 was off by 0.33 eV on average (98% of their mean size), and too low in each. On the same structures the error was 0.26 eV (77%) in HSE06-D3(BJ), 0.21 eV (62%) in rev-vdW-DF2, 0.19 eV (57%) in RPBE. An apparent activation energy of sticking is only a rough measure of the saddle's energy from the gas. RPBE has no dispersion term, so can put a state that dispersion binds, as it does a large adsorbed molecule, far too high. The methods' agreement is therefore also counted without it."}], "members": [{"member": "AsH₃(g) → AsH₂* + H*", "r²SCAN+rVV10": -1.17, "CCSD(T) on a cluster": -1.21, "HSE06-D3(BJ)": -1.39, "rev-vdW-DF2": -1.05, "RPBE": -0.5, "ωB97M-V on a cluster": -1.27}, {"member": "B₂H₆(g) → BH₃* + BH₃(g)", "r²SCAN+rVV10": -0.46, "CCSD(T) on a cluster": -0.4, "HSE06-D3(BJ)": -0.53, "rev-vdW-DF2": -0.46, "RPBE": 0.08, "ωB97M-V on a cluster": -0.5}, {"member": "GaCl₃(g) → GaCl₂* + Cl*", "note": "Its own record lists a doubt.", "r²SCAN+rVV10": -1.1, "HSE06-D3(BJ)": -1.22, "rev-vdW-DF2": -1.01, "RPBE": -0.08, "ωB97M-V on a cluster": -1.21}, {"member": "GeH₃CH₃(g) → GeH₂CH₃* + H*", "r²SCAN+rVV10": -0.83, "CCSD(T) on a cluster": -0.8, "HSE06-D3(BJ)": -0.96, "rev-vdW-DF2": -0.79, "RPBE": -0.19, "ωB97M-V on a cluster": -0.89}, {"member": "GeH₃C₄H₉(g) → GeH₂C₄H₉* + H*", "r²SCAN+rVV10": -1.07, "HSE06-D3(BJ)": -1.24, "rev-vdW-DF2": -1.02, "RPBE": 0.15, "ωB97M-V on a cluster": -1.17}, {"member": "GeH₄(g) → GeH₃* + H*", "r²SCAN+rVV10": -0.6, "CCSD(T) on a cluster": -0.56, "HSE06-D3(BJ)": -0.73, "rev-vdW-DF2": -0.58, "RPBE": -0.08, "ωB97M-V on a cluster": -0.67}, {"member": "Ge₂H₆(g) → GeH₃* + GeH₃*", "note": "Its own record lists a doubt.", "r²SCAN+rVV10": -0.78, "HSE06-D3(BJ)": -0.97, "rev-vdW-DF2": -0.78, "RPBE": -0.07, "ωB97M-V on a cluster": -0.86}, {"member": "H₂S(g) → SH* + H*", "r²SCAN+rVV10": -1.17, "CCSD(T) on a cluster": -1.13, "HSE06-D3(BJ)": -1.28, "rev-vdW-DF2": -1.14, "RPBE": -0.61, "ωB97M-V on a cluster": -1.23}, {"member": "H₂Se(g) → SeH* + H*", "r²SCAN+rVV10": -1.21, "CCSD(T) on a cluster": -1.19, "HSE06-D3(BJ)": -1.36, "rev-vdW-DF2": -1.18, "RPBE": -0.62, "ωB97M-V on a cluster": -1.27}, {"member": "PH₂C(CH₃)₃(g) → PHC(CH₃)₃* + H*", "r²SCAN+rVV10": -2.06, "HSE06-D3(BJ)": -2.27, "rev-vdW-DF2": -1.91, "RPBE": -0.9, "ωB97M-V on a cluster": -2.1}, {"member": "PH₂C(CH₃)₃(g) → PH₂* + C(CH₃)₃*", "r²SCAN+rVV10": -2.06, "HSE06-D3(BJ)": -2.27, "rev-vdW-DF2": -1.91, "RPBE": -0.9}, {"member": "PH₃(g) → PH₂* + H*", "r²SCAN+rVV10": -1.47, "CCSD(T) on a cluster": -1.46, "HSE06-D3(BJ)": -1.64, "rev-vdW-DF2": -1.36, "RPBE": -0.82, "ωB97M-V on a cluster": -1.5}, {"member": "SbCl₃(g) → SbCl₂* + Cl*", "r²SCAN+rVV10": -0.45, "HSE06-D3(BJ)": -0.64, "rev-vdW-DF2": -0.4, "RPBE": 0.33, "ωB97M-V on a cluster": -0.54}, {"member": "SiHCl₃(g) → SiHCl₂* + Cl*", "r²SCAN+rVV10": -0.6, "HSE06-D3(BJ)": -0.78, "rev-vdW-DF2": -0.6, "RPBE": 0.23, "ωB97M-V on a cluster": -0.76}, {"member": "SiH₂Cl₂(g) → SiHCl₂* + H*", "r²SCAN+rVV10": -0.65, "CCSD(T) on a cluster": -0.67, "HSE06-D3(BJ)": -0.83, "rev-vdW-DF2": -0.64, "RPBE": 0.06, "ωB97M-V on a cluster": -0.8}, {"member": "SiH₂Cl₂(g) → SiH₂Cl* + Cl*", "r²SCAN+rVV10": -0.65, "CCSD(T) on a cluster": -0.67, "HSE06-D3(BJ)": -0.83, "rev-vdW-DF2": -0.64, "RPBE": 0.06, "ωB97M-V on a cluster": -0.8}, {"member": "SiH₂I₂(g) → SiH₂I* + I*", "r²SCAN+rVV10": -0.94, "HSE06-D3(BJ)": -1.24, "rev-vdW-DF2": -0.93, "RPBE": -0.1, "ωB97M-V on a cluster": -1.11}, {"member": "SiH₃CH₃(g) → SiH₂CH₃* + H*", "r²SCAN+rVV10": -0.77, "CCSD(T) on a cluster": -0.75, "HSE06-D3(BJ)": -0.91, "rev-vdW-DF2": -0.74, "RPBE": -0.13, "ωB97M-V on a cluster": -0.85}, {"member": "SiH₄(g) → SiH₃* + H*", "r²SCAN+rVV10": -0.55, "CCSD(T) on a cluster": -0.52, "HSE06-D3(BJ)": -0.68, "rev-vdW-DF2": -0.52, "RPBE": -0.02, "ωB97M-V on a cluster": -0.62}, {"member": "Si₂H₆(g) → SiH₃* + SiH₃*", "r²SCAN+rVV10": -0.66, "CCSD(T) on a cluster": -0.67, "HSE06-D3(BJ)": -0.84, "rev-vdW-DF2": -0.67, "RPBE": 0.03, "ωB97M-V on a cluster": -0.76}, {"member": "Si₂H₆(g) → Si₂H₅* + H*", "r²SCAN+rVV10": -0.7, "CCSD(T) on a cluster": -0.7, "HSE06-D3(BJ)": -0.86, "rev-vdW-DF2": -0.69, "RPBE": -0.01, "ωB97M-V on a cluster": -0.79}, {"member": "Si₄H₁₀(g) → Si₂H₅* + Si₂H₅*", "note": "Its own record lists a doubt.", "r²SCAN+rVV10": -0.85, "HSE06-D3(BJ)": -1.17, "rev-vdW-DF2": -0.84, "RPBE": 0.42, "ωB97M-V on a cluster": -1.05}], "agreement": {"margin": 0.03, "all methods but CCSD(T) on a cluster and RPBE and ωB97M-V on a cluster": {"on_each_member's_sign": {"agree": 22, "disagree": 0}, "on_each_pair's_order": {"agree": 213, "disagree": 2, "too_close_to_tell": 16}}, "all methods": {"on_each_member's_sign": {"agree": 12, "disagree": 7, "too_close_to_tell": 3}, "on_each_pair's_order": {"agree": 167, "disagree": 39, "too_close_to_tell": 25}}, "HSE06-D3(BJ) against r²SCAN+rVV10": {"on_each_member's_sign": {"agree": 22, "disagree": 0}, "on_each_pair's_order": {"agree": 214, "disagree": 0, "too_close_to_tell": 17}, "mean_difference": -0.175, "mean_absolute_difference_as_percent_of_the_mean_size": 18.5, "mean_absolute_difference_in_changes_between_members_as_percent_of_their_mean_size": 12.9}, "rev-vdW-DF2 against r²SCAN+rVV10": {"on_each_member's_sign": {"agree": 22, "disagree": 0}, "on_each_pair's_order": {"agree": 218, "disagree": 0, "too_close_to_tell": 13}, "mean_difference": 0.0427, "mean_absolute_difference_as_percent_of_the_mean_size": 4.6, "mean_absolute_difference_in_changes_between_members_as_percent_of_their_mean_size": 10.9}, "RPBE against r²SCAN+rVV10": {"on_each_member's_sign": {"agree": 12, "disagree": 7, "too_close_to_tell": 3}, "on_each_pair's_order": {"agree": 176, "disagree": 34, "too_close_to_tell": 21}, "mean_difference": 0.779, "mean_absolute_difference_as_percent_of_the_mean_size": 82.4, "mean_absolute_difference_in_changes_between_members_as_percent_of_their_mean_size": 53.5}, "ωB97M-V on a cluster against r²SCAN+rVV10": {"on_each_member's_sign": {"agree": 21, "disagree": 0}, "on_each_pair's_order": {"agree": 193, "disagree": 0, "too_close_to_tell": 17}, "mean_difference": -0.0957, "mean_absolute_difference_as_percent_of_the_mean_size": 10.7, "mean_absolute_difference_in_changes_between_members_as_percent_of_their_mean_size": 12.8}, "CCSD(T) on a cluster against r²SCAN+rVV10": {"on_each_member's_sign": {"agree": 13, "disagree": 0}, "on_each_pair's_order": {"agree": 70, "disagree": 0, "too_close_to_tell": 8}, "mean_difference": 0.0123, "mean_absolute_difference_as_percent_of_the_mean_size": 3.1, "mean_absolute_difference_in_changes_between_members_as_percent_of_their_mean_size": 9.7}}}]}